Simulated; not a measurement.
{"step": "SiHI2* → SiI2* + H*", "face": "MnP-type RhSi(011)", "about": "Part of a network of reactions for the thermal atomic layer deposition of RhSi on itself. The slab was cut from the crystal at rev-vdW-DF2's lattice (a = 5.570, b = 3.107, c = 6.393 Å), and is 7.0 Å thick, with its lowest 50% of atoms held and Si outermost. In rev-vdW-DF2 it had the lowest surface energy of 38 endings of 9 low-index faces that aren't polar, each in its smallest cell, at chemical potentials midway between those of the film's equilibria with its two neighbouring solids. In rev-vdW-DF2's tests of this slab with Cl, CO and an adatom, a finer k-mesh than the energies' moved an energy of adsorption by up to 0.02 eV (1.2%), and more held layers by 0.05 eV (3.8%), where the percentages are of those energies' mean size. The film is taken to be this form of the crystal, though it may grow in another, or be amorphous.", "method": "Plane-wave PAW DFT in our DFT code. rev-vdW-DF2 made the structures and vibrations, from starts that learned potentials proposed, and r²SCAN+rVV10, optB88-vdW and RPBE are single points on those structures. optB88-vdW is close kin to rev-vdW-DF2, so their agreement shows little, and RPBE has no dispersion, so it binds large fragments too weakly. A star marks what is adsorbed. Each fragment is alone in its cell on a clean face, where a film that grows is crowded and rough. Energies are electronic, with no zero-point energy unless they say so. The slab is Rh48Si48, with its lowest 48 atoms held, in a cell of 1.58 nm² by 22.5 Å, with a dipole correction. Its k-mesh is 2×2 shifted for structures and 2×2 shifted for energies, which are extrapolated from a Gaussian smearing of 0.2 eV. Each energy had a search for lower electronic states. rev-vdW-DF2's also tested for a magnet, and the other methods have spin only where it found one. Wavenumbers are with the slab held still, so by the reduced mass the stretch of a bond to one of its atoms is too low, by up to about half where that atom is much the lighter. Reactants and products are each at their lowest found, and apart, from runs that aren't among those timed here. Atoms count as bonded within 1.22 times the sum of their covalent radii plus 0.1 Å, and hollows of different stacking aren't told apart.", "search": "The learned potential PET-MAD began 18 scans and 40 guesses with the bonds half made, and refined the lowest, which it also tried at 24 other places. Another learned potential climbed from 32 copies of the lowest tops. DFT tried 3 of the lowest paths, and a lower one may exist. Moves between sites and conformers are taken to be faster than the step. One calculator jumped between all these structures, which is the likely cause of any warning on its trajectory's energy.", "known_errors": ["Against 15 barriers of small molecules on Ru, Rh, Ir and NiAl, derived from measurements (three are those of functionals that match molecular beams, one of them RPBE), the mean absolute error was 0.41 eV (46% of the mean size) in rev-vdW-DF2, 0.50 (55%) in r²SCAN+rVV10, 0.35 (39%) in optB88-vdW and 0.16 (18%) in RPBE. On average rev-vdW-DF2 put the 7 from the gas 0.56 eV (77%) too low, the 5 splittings on the surface 0.29 eV (31%) too low and the 3 recombinations 0.28 eV (22%) too high. In rev-vdW-DF2, 29 differences between them of over 0.2 eV (0.87 on average) were 58% off, and 86% had the right sign. So rev-vdW-DF2 missed our pass mark (0.2 eV and 25%, with differences under 50% off and 85% right in sign). RPBE met it. Trends between faces are barely tested. No measured case had a halogen, a precursor or a large ligand, or was on Mo or a silicide.", "A random 162 steps were searched again on PET-MAD alone, about three times as hard and from another seed. In rev-vdW-DF2 its top was over 0.1 eV lower (about 14% of a typical barrier) in 24, and that much higher in 11. Only 10 of the lower ones were converged saddles that lead to the products, and those were at most 0.5 eV lower.", "As a test of the program alone, VASP made r²SCAN+rVV10 single points on the same structures for 1099 steps of smaller fragments without spin. Its barriers differed from our DFT code's by a mean 0.004 eV (0.6% of their mean size), and by at most 0.03."], "outcome": "The top is a saddle that was converged on DFT's forces, with a negative curvature along its mode. DFT relaxations from its two sides gave the structures before and after it. Those could stop at 0.05 eV/Å, so either may be a shelf and no true minimum.", "top_above_the_reactants_eV": {"rev-vdW-DF2": 0.34, "r²SCAN+rVV10": 0.4, "optB88-vdW": 0.36, "RPBE": 0.34, "range": "0.06 eV, 17% of their mean size (0.06 eV without RPBE)"}, "reaction_energy_eV": {"rev-vdW-DF2": -0.2, "r²SCAN+rVV10": -0.15, "optB88-vdW": -0.23, "RPBE": -0.15, "range": "0.08 eV, 44% of their mean size (0.08 eV without RPBE)", "signs": "agree"}, "rates": {"about": "By transition-state theory, at kT/h over the highest in free energy of the top and the two sides, with no tunnelling, diffusion or count of equivalent paths. Where two fragments meet, a constant is per site, and is to be multiplied by both coverages. The adsorbate's atoms vibrate harmonically on a rigid slab, with imaginary modes and those under 50 cm⁻¹ raised to that, which understates the entropy of what is loosely bound.", "°C": [200, 300, 400], "forward": {"rev-vdW-DF2_zero_point_change_to_the_top_eV": -0.07, "rev-vdW-DF2_prefactor_over_the_top_at_300_°C_per_s": "1.4e+13", "log10_rate_constant_per_s": {"rev-vdW-DF2": [10.2, 10.7, 11.2], "r²SCAN+rVV10": [9.5, 10.2, 10.7], "optB88-vdW": [9.9, 10.5, 11.0], "RPBE": [10.2, 10.7, 11.2], "range": [0.7, 0.5, 0.5], "range_without_RPBE": [0.7, 0.5, 0.5]}}, "backward": {"rev-vdW-DF2_zero_point_change_to_the_top_eV": -0.07, "rev-vdW-DF2_prefactor_over_the_top_at_300_°C_per_s": "7.1e+12", "log10_rate_constant_per_s": {"rev-vdW-DF2": [7.9, 8.8, 9.4], "r²SCAN+rVV10": [7.6, 8.6, 9.3], "optB88-vdW": [7.3, 8.3, 9.0], "RPBE": [8.3, 9.1, 9.7], "range": [1.0, 0.8, 0.7], "range_without_RPBE": [0.6, 0.5, 0.4]}}}, "in_rev-vdW-DF2": {"apart": {"SiHI2*": "Si to 2 Rh; H to 1 Rh; I to 1 Si", "H*": "H to 1 Si", "SiI2*": "I to 1 Rh; Si to 2 Rh; I to 1 Si"}, "along_the_path": {"before": {"eV_against_the_top_on_the_structures_mesh": -0.34, "parting_Si2–H3_Å": 1.6, "bonded": "Si to 2 Rh; H to 1 Rh; I to 1 Si"}, "top": {"eV_against_the_top_on_the_structures_mesh": 0.0, "parting_Si2–H3_Å": 2.43, "bonded": "Si to 2 Rh; H to 1 Rh; I to 1 Si"}, "after": {"eV_against_the_top_on_the_structures_mesh": -0.09, "parting_Si2–H3_Å": 2.73, "bonded": "Si to 2 Rh; H to 2 Rh; I to 1 Si"}}, "at_the_top": {"bonds_to_the_slab_Å": {"Si2–Rh(s)": [2.31, 2.33], "H3–Rh(s)": [1.68], "I4–Si(s)": [2.86]}, "own_bonds_Å": {"I1–Si2": 2.51, "Si2–I4": 2.62}, "bader_charge_e": 0.22, "bader_charges_e": {"I1": -0.42, "Si2": 1.13, "H3": -0.14, "I4": -0.35}, "work_function_eV": {"clean": 4.84, "with_it": 4.7}, "d_band_centre_of_the_bonded_atoms_when_clean_eV": -2.06, "largest_move_of_a_slab_atom_Å": 0.28, "wavenumbers_cm-1": "384i 21 28 37 63 76 109 256 288 317 407 1576", "structure_Å": "I1 0.00 0.00 2.84; Si2 -1.09 -1.65 1.30; H3 -0.61 -4.00 0.90; I4 -3.04 -2.59 2.79; Rh(s) -1.96 -1.00 -0.73; Rh(s) 0.02 -2.96 -0.27; Si(s) -3.95 -2.19 0.10"}}, "run_times": ["a search for a fragment's poses with the learned potential PET-MAD (100 atoms): 357 s on 16 vCPUs (AMD EPYC).", "a search for a step's saddles with the learned potential PET-MAD (100 atoms): 1,178 s on 16 vCPUs (AMD EPYC).", "rev-vdW-DF2 search for a saddle and its ends in our DFT code, with the learned potential PET-MAD choosing the steps, 2 runs (100 atoms): 614 to 685 s each on 16 vCPUs (AMD EPYC).", "rev-vdW-DF2 relaxation of a slab in our DFT code (96 atoms): 34 s on 16 vCPUs (AMD EPYC).", "rev-vdW-DF2 single point on a slab in our DFT code, with a search for lower electronic states, 3 runs (96 to 100 atoms): 20 to 722 s each on 16 vCPUs (AMD EPYC, Intel Xeon).", "r²SCAN+rVV10 single point on a slab in our DFT code, with a search for lower electronic states, 2 runs (96 to 100 atoms): 98 to 456 s each on 16 vCPUs (AMD EPYC, Intel Xeon).", "optB88-vdW single point on a slab in our DFT code, with a search for lower electronic states, 2 runs (96 to 100 atoms): 34 to 42 s each on 16 vCPUs (AMD EPYC).", "RPBE single point on a slab in our DFT code, with a search for lower electronic states, 2 runs (96 to 100 atoms): 19 to 48 s each on 16 vCPUs (AMD EPYC, Intel Xeon).", "searches for saddles and their ends with a learned potential, and not DFT (100 atoms): 20 s on one shared H100.", "rev-vdW-DF2 force constants of an adsorbate by finite differences in our DFT code (100 atoms): 1,416 s on 16 vCPUs (Intel Xeon)."]}